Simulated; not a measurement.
{"formula": "Y2CuZn2", "space_group": "C2/m", "property": "plasma frequency and Fermi velocity", "method": {"name": "r²SCAN", "program": "The DFT code and BoltzTraP2 26.3.1", "known_error": "In our tests on 28 metals, its plasma frequencies missed the measured ones by 13% in the median and were mostly too high, most of all in the magnets Fe and FeSn, at 1.7 and 2.6 times the measured."}, "notes": ["BoltzTraP2 interpolated the bands from 2186 irreducible k-points. The sums over the Fermi surface are at 300 K, without spin–orbit coupling. The plasma frequency is Drude's, unscreened. All electrons are taken to have one mean free path λ, which isn't calculated. Correlations that make electrons heavier are left out."], "structure": {"cell": {"a": 9.867, "b": 4.417, "c": 10.554, "beta": 116.75}, "sites": [["Y", "4i", 0.0163, 0, 0.336], ["Y", "4i", 0.2, 0, 0.112], ["Cu", "4i", 0.2733, 0, 0.651], ["Zn", "4i", 0.3547, 0, 0.4364], ["Zn", "4i", 0.4963, 0, 0.1166]], "relaxed_in": "r²SCAN", "starting_structure": "a calculated one from the Alexandria database"}, "values": {"plasma_frequency_eV": 2.92, "rms_fermi_velocity_1e5_m_per_s": 3.05, "resistivity_times_mean_free_path_1e-16_ohm_m2": 19.4, "lowest_plasma_frequency_eV": 2.4, "highest_plasma_frequency_eV": 3.3, "resistivity_times_mean_free_path_along_best_axis_1e-16_ohm_m2": 16.3, "resistivity_times_mean_free_path_along_worst_axis_1e-16_ohm_m2": 26.6}, "ground_state": {"method": "r²SCAN", "program": "dft", "energy_above_hull_meV_per_atom": 28, "magnetic_order": "none"}, "notes_on_the_results": {"notes": ["The plasma frequency is 3.30 eV along b, 2.98 at 20° from c and 2.40 at 20° from the normal to the bc plane, with a root mean square of 2.92. On their own k-mesh, these sums have 0.72 states per eV and atom at the Fermi level.", "The resistivity times λ is 16.3 × 10⁻¹⁶ Ω m² along b, 17.9 at 18° from c and 26.6 at 18° from the normal to the bc plane, with a harmonic mean of 19.4."]}, "run_times": {"this_property": ["r²SCAN single point with band energies, 8 runs (10 atoms, 240 k-points): from 12 s (bands at 128 k-points) to 35 s (bands at 1,093 k-points) on 16 vCPUs (AMD EPYC), summing to 3.2 min.", "BoltzTraP2, band interpolation and Boltzmann transport, 4 runs (10 atoms, 8 bands): from 3 s (128 irreducible k-points) to 26 s (2,186 irreducible k-points) on 4 vCPUs (AMD EPYC), summing to 37 s.", "Together these used 54 vCPU-minutes."]}}